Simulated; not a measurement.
{"material": "amorphous Hf₅₀Ti₅₀ oxide", "family": "amorphous high-κ oxides", "design": {"base": "Hf", "second": "Ti", "second_percent": 50, "third": null, "third_percent": 0, "fourth": null, "fourth_percent": 0, "nitrogen": 0}, "nominal_atomic_percent": {"Hf": 16.67, "O": 66.67, "Ti": 16.67}, "method": "The learned potential PET-MAD-S 1.6 cooled 6 melts of about 102 atoms (starting temperature 3700 to 4300 K) at 81 to 280 K/ps, with its pressure corrected to DFT's, to 45% of their starting temperature, and then to 300 K in a few ps. r²SCAN+rVV10 then relaxed each glass's atoms and volume at 0 K. Springs kept the hot anions from pairing. So fast a quench leaves more disorder than a real glass has, and the composition may really crystallise or unmix. VASP then calculated the cells in r²SCAN+rVV10 at one k-point, without spin. A learned potential proposes how the ions follow a strain or a field, and directions in which it slides are pinned. That can leave one cell's modulus a fifth too high. The moduli are Voigt's averages, an upper bound. Neighbours are counted within 1.32 times the cation's usual distance to its three nearest anions, and their means are over the cations. The mean bond length averages each kind of bond's median. The formation energy is from the elements' crystals and molecules, with no correction. The electrons' responses are plain r²SCAN's. The spectrum is of independent electrons on a finer mesh, with the empty bands raised by HSE06's shift. Tauc's line is fitted where α is 30,000 to 200,000 per cm, and no gap is given where it ends well below the cells' lowest transitions. The index is at 633 nm, from ε∞ in a finite field, with that spectrum's dispersion.", "check_against_measurements": {"summary": "Against measurements on dense films and bulk glasses of oxides and oxynitrides, this method's mean error, and its root-mean-square error in a change, were: density 1% low and 5% (45 cases); Young's modulus 18% low and 21% (29 cases); index 1% high and 3% (34 cases); dielectric constant κ 3% low and 37% (76 cases); Tauc gap 13% low and 23% (31 cases, and 1 with no value). Over amorphous materials of all sorts, they were 1% high and 2% for 50 bond lengths, and 1% high and 13% for 53 coordination numbers. No formation energy or thermal conductivity was compared.", "properties": {"density": {"bar": "met", "least_change_taken_as_resolved": "12%"}, "Young's modulus": {"bar": "missed, with an error in a change of 21% (23% among films), against a bar of 11% and 64% for predicting no change", "least_change_taken_as_resolved": "26%"}, "refractive index": {"bar": "missed, with an error in a change of 4.1% among films, against a bar of 3.5% and 19% for predicting no change", "least_change_taken_as_resolved": "7%"}, "dielectric constant κ": {"bar": "missed, with an error in a change of 37% (45% among films), against a bar of 15% and 90% for predicting no change", "least_change_taken_as_resolved": "57%"}, "Tauc gap": {"bar": "missed, with an error in a change of 23%, against a bar of 9% and 39% for predicting no change", "least_change_taken_as_resolved": "26%"}, "mean bond length": {"bar": "missed, with an error in a change of 2.7% among films, against a bar of 2% and 22% for predicting no change", "least_change_taken_as_resolved": "4%"}, "mean coordination number": {"bar": "missed, with an error in a change of 13% (15% among films), against a bar of 10% and 69% for predicting no change", "least_change_taken_as_resolved": "17%"}}}, "density_g_per_cm3": {"mean": 6.82, "standard_error": 0.064, "cells": 6}, "youngs_modulus_gpa": {"mean": 126.755, "standard_error": 4.627, "cells": 6}, "refractive_index": {"mean": 2.251, "standard_error": 0.016, "cells": 4}, "static_dielectric_constant": {"mean": 24.499, "standard_error": 1.125, "cells": 4}, "tauc_gap_ev": {"mean": 4.201, "standard_error": 0.039, "cells": 4}, "mean_coordination": {"mean": 6.093, "standard_error": 0.044, "cells": 6}, "mean_bond_length_angstrom": {"mean": 2.031, "standard_error": 0.003, "cells": 6}, "formation_energy_ev_per_atom": {"mean": -3.513, "standard_error": 0.004, "cells": 6}, "neighbours": {"Hf": {"O": {"number": 6.627, "median_distance_angstrom": 2.113}}, "O": {"Hf": {"number": 1.657, "median_distance_angstrom": 2.113}, "Ti": {"number": 1.39, "median_distance_angstrom": 1.933}}, "Ti": {"O": {"number": 5.559, "median_distance_angstrom": 1.933}}}, "spectrum": {"note": "Near and below the gap it includes the defect states that so fast a quench leaves.", "photon_energy_ev": [3.2, 3.7, 4.2, 4.7, 5.2, 5.7, 6.2, 6.7, 7.2], "epsilon_2": [0.0, 0.0, 0.014, 0.785, 2.583, 4.049, 4.527, 4.543, 4.765]}, "notes_on_the_results": {"remarks": ["1 of the 6 melts showed Bragg peaks at first, and ended amorphous only when cooled again, faster.", "HSE06's highest filled and lowest empty levels at Γ, which may be a defect's, lie 4.24, 4.17, 4.30, 4.39 eV apart in the cells. It puts the six levels on each side of the gap 1.21 eV further apart, on average, than r²SCAN does.", "Tauc's line is fitted to the cells' mean r²SCAN spectrum of independent electrons, raised by that much, where α is 30,000 to 200,000 cm⁻¹. α first reaches 10,000 cm⁻¹ at 4.40 eV and 100,000 cm⁻¹ at 4.85 eV.", "The cells' own indices are 2.276, 2.255, 2.268, 2.203, and those cells' mean density is 6.855 g/cm³."]}, "run_times": ["melt and quench on the learned potential PET-MAD-S 1.6, 6 runs (102 atoms): 5,687 to 14,822 s each on 4 vCPUs (Intel Xeon).", "r²SCAN+rVV10 relaxation in VASP, 6 runs (102 atoms): 399 to 1,999 s each on 16 vCPUs (AMD EPYC, Intel Xeon).", "r²SCAN response to a field in VASP, 4 runs (102 atoms): 1,159 to 2,016 s each on 16 vCPUs (AMD EPYC, Intel Xeon).", "r²SCAN+rVV10 force constants in VASP, 4 runs (102 atoms): 757 to 1,000 s each on 16 vCPUs (AMD EPYC, Intel Xeon).", "r²SCAN+rVV10 elastic constants in VASP, 6 runs (102 atoms): 985 to 2,666 s each on 16 vCPUs (AMD EPYC, Intel Xeon).", "HSE06 levels in VASP, 4 runs (102 atoms): 201 to 255 s each on 16 vCPUs (AMD EPYC, Intel Xeon).", "r²SCAN optical spectrum in VASP, 4 runs (102 atoms): 689 to 934 s each on 16 vCPUs (AMD EPYC, Intel Xeon)."]}